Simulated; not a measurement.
{"formula": "Hf3FeAl3Ge2", "space_group": "P-62m", "property": "altermagnetism and spin splitting", "method": {"name": "r²SCAN", "program": "dft", "known_error": "Its classing of a given order agreed with a second analysis for all 137 antiferromagnets in our tests, so it is as sure as the calculated order and structure."}, "notes": ["In the calculated order, spins are opposed in half of the Fe–Fe pairs at 3.91 Å. The real crystal's pattern can be another.", "The values leave out spin–orbit coupling.", "The remaining notes are on the crystal's structure and ground state.", "r²SCAN puts the magnetic metals Cr, Fe and Co too low in energy beside many of their compounds, so one that has been made can seem unstable, most of all where that element is among its competing phases.", "r²SCAN can give a metal moments that are too large, or that the real one lacks, and can choose the wrong order."], "caution": "The crystal's structure or ground state is in some doubt; see the notes after the results.", "structure": {"cell": {"a": 6.621, "c": 3.914}, "sites": [["Hf", "3f", 0.3933, 0, 0], ["Fe", "1a", 0, 0, 0], ["Al", "3g", 0.7675, 0, 0.5], ["Ge", "2d", "1/3", "2/3", 0.5]], "relaxed_in": "r²SCAN", "starting_structure": "a calculated one from the Alexandria database"}, "values": {"is_altermagnet": false, "largest_spin_moment_within_a_sphere_μB": 0.89}, "ground_state": {"method": "r²SCAN", "program": "dft", "energy_above_hull_meV_per_atom": 38, "magnetic_order": "antiferromagnetic", "kind_of_order_is_decided_in_this_method": false}, "notes_on_the_results": {"notes": ["It isn't an altermagnet, since a translation takes one spin's atoms to the other's, which makes the two spins' bands the same at every k-point. None of the orders that were searched is one.", "The remaining notes are on the crystal's structure and ground state.", "The magnetic order is undecided, since the lowest states are too close to rank with confidence."]}}